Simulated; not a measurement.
{"formula": "RbNaI2", "space_group": "R-3m", "property": "band gap", "method": {"name": "HSE06, without phonons or spin–orbit coupling, but for the values that name the coupling", "program": "dft"}, "notes": ["The change that spin–orbit coupling makes to the gap is from HSE06 made self-consistent with it."], "structure": {"cell": {"a": 4.786, "c": 24.253}, "sites": [["Rb", "3a", 0, 0, 0], ["Na", "3b", 0, 0, 0.5], ["I", "6c", 0, 0, 0.2382]], "relaxed_in": "r²SCAN+rVV10", "starting_structure": "a calculated one from the Alexandria database"}, "values": {"band_gap_eV": 4.74, "gap_type": "direct", "valence_top_at": "Γ", "conduction_bottom_at": "Γ", "least_direct_gap_eV": 4.74, "band_gap_with_spin_orbit_eV": 4.38, "least_direct_gap_with_spin_orbit_eV": 4.38}, "ground_state": {"method": "r²SCAN+rVV10", "program": "dft", "energy_above_hull_meV_per_atom": 18, "band_gap_eV": 4.3, "band_gap_with_spin_orbit_eV": 3.98, "magnetic_order": "none"}, "notes_on_the_results": {"on_the_method": {"known_error": "In our tests on ten ionic halides to which it gave 4 to 6 eV, HSE06 was 1.1 to 2.6 eV narrower than the measured band gap."}}, "run_times": {"this_property": ["HSE06 single point, 2 runs (4 atoms): 4 s (25 k-points) and 9 s (32 k-points) on 16 vCPUs.", "HSE06+SOC single point (4 atoms, 25 k-points): 17 s on 16 vCPUs (Intel Xeon).", "Together these used 8.0 vCPU-minutes."]}}